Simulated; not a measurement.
{"formula": "FeS2", "space_group": "Pnnm", "property": "vacancy", "of": {"defect": "Fe vacancy", "charge": 0}, "method": {"name": "r²SCAN supercell, relaxed in a fixed cell", "program": "dft", "known_error": "In 25 pure metals the vacancy's energy was 0.3 eV from the measured one on average and up to 1.1 eV off, and five vacancies other than O's in compounds with a gap were 0.2 to 1.1 eV too low; no alloy or metallic compound was checked, and of magnetic compounds only two oxides, whose O vacancies were 0.3 and 0.9 eV too high."}, "notes": ["It is in a supercell of 72 atoms that repeats every 10.4 Å.", "In the compound the chemical potential of Fe is at most its element's, and wherever it is lower, the vacancy costs less by as much.", "Only the neutral defect was calculated, though in a crystal with a gap a charged one may cost less.", "The remaining notes are on the crystal's structure and ground state.", "The gap in r²SCAN is typically 20 to 30% too narrow, by our tests."], "values": {"formation_energy_with_its_atom_put_in_its_element_eV": 2.95, "the_same_with_no_atom_moved_eV": 3.23, "element_as": "ferromagnetic bcc Fe (space group Im-3m)", "change_of_net_moment_muB": 2.0}, "structure": {"cell": {"a": 4.431, "b": 5.401, "c": 3.379}, "sites": [["Fe", "2a", 0, 0, 0], ["S", "4g", 0.201, 0.3778, 0]], "relaxed_in": "r²SCAN", "starting_structure": "a measured one from the Crystallography Open Database"}, "ground_state": {"method": "r²SCAN", "program": "dft", "energy_above_hull_meV_per_atom": 0, "magnetic_order": "none"}, "notes_on_the_results": {"notes": ["Relaxing moves the nearest atoms: 6 S by 0.06 Å outwards on average.", "The crystal's gap in r²SCAN is 1.34 eV, and the vacancy leaves 2.0 empty states in it, about 0.4 eV above the valence band.", "A learned potential (PET-OMat) gave DFT its first guess, and found no other low minimum by pushing the atoms around this vacancy. Four further starting structures for DFT had a new bond between two of the vacancy's anions. Those gave no clearly lower form."]}, "run_times": {"this_property": ["The learned potential PET-OMat, relaxations of a supercell with a vacancy (71 atoms, 1 defect position): 28 s on 16 vCPUs (Intel Xeon).", "r²SCAN relaxation in a fixed cell, 11 runs (9 k-points): from 19 s (71 atoms, 4 steps) to 91 s (71 atoms, spin-polarised, 5 steps) on 16 vCPUs (AMD EPYC), summing to 10 min.", "r²SCAN single point, 12 runs (71 atoms, spin-polarised): from 34 s to 97 s (both of those: 9 k-points) on 16 vCPUs (AMD EPYC), summing to 11 min.", "r²SCAN single point, 2 runs (6 atoms): 5 s (108 k-points) and 6 s (192 k-points) on 4 vCPUs (AMD EPYC).", "Together these used 5.7 vCPU-hours.", "Its runs, timed or not, include those on the perfect crystal, but not any shared ones behind its element's energy."]}}